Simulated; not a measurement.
{"formula": "Ce2NpHfN6", "space_group": "P2_1/c", "property": "refractive index and optical absorption", "method": {"name": "r²SCAN by independent particles, moved to HSE06's gap, without excitons, local fields, phonons or spin–orbit coupling", "program": "dft", "known_error": "We have no test on magnets, and in our tests on 54 other crystals with direct gaps over 1.2 eV, it missed the refractive index measured below the gap by 3% on average."}, "notes": ["Spin–orbit coupling, which is left out, splits a partly filled f shell, and may change the gap and this spectrum markedly.", "The onsets share the error of HSE06's gap. We have no test on such magnets, and in our tests on four magnetic dioxides of actinides HSE06 missed the measured gap by 0.3 eV on average.", "The remaining notes are on the crystal's structure and ground state.", "A partly filled 5f shell has several states in r²SCAN, and a calculation can end in one that is up to 0.1 eV per atom above the lowest, with another gap and another ranking of the magnetic orders.", "The ground state's moments on neptunium are the spins alone, without the orbital moments that spin–orbit coupling brings. The real moments on neptunium, and their order, may be quite different, or they may vanish.", "r²SCAN puts the filled 5f levels of neptunium too high and the empty ones too low, so the real gap may be much wider than r²SCAN's.", "With spin–orbit coupling a gap in r²SCAN is usually too narrow, so it needn't be nearer the real one than the gap without.", "r²SCAN can choose the wrong magnetic order, or give one to a crystal that really has none."], "caution": "Some of these results are doubtful; see the notes after them.", "structure": {"cell": {"a": 5.714, "b": 5.821, "c": 10.02, "beta": 124.51}, "sites": [["Ce", "4e", 0.2388, 0.0435, 0.7474], ["Np", "2a", 0, 0, 0], ["Hf", "2d", 0.5, 0, 0.5], ["N", "4e", 0.1308, 0.1974, 0.4362], ["N", "4e", 0.2375, 0.6901, 0.439], ["N", "4e", 0.3718, 0.0435, 0.2505]], "relaxed_in": "r²SCAN", "starting_structure": "a calculated one from the Alexandria database"}, "values": {"refractive_index_at_long_wavelengths": 3.28, "electronic_permittivity": 10.8, "refractive_index_at_589_nm": 4.26, "refractive_index_at_589_nm_by_polarisation": {"nearly perpendicular to the ab plane": 4.12, "along b": 4.26, "at 6° from a": 4.41}, "birefringence_at_long_wavelengths": 0.177, "birefringence_at_589_nm": 0.291, "abbe_number": null, "onset_of_direct_absorption_at_1_per_μm_eV": 2.1, "onset_above_band_gap_eV": 0.05, "onset_of_direct_absorption_at_10_per_μm_eV": 2.29, "direct_absorption_at_589_nm_per_μm": 1.3, "efficiency_of_an_ideal_solar_cell_0.5_μm_thick_by_direct_absorption_percent": 20.3}, "ground_state": {"method": "r²SCAN", "program": "dft", "energy_above_hull_meV_per_atom": 22, "magnetic_order": "antiferromagnetic"}, "notes_on_the_results": {"notes": ["Every transition is moved up by 1.07 eV, which makes the least direct gap 2.07 eV, as in HSE06. The band gap in HSE06 is 2.05 eV, and without phonons nothing is absorbed between the two.", "The transition across r²SCAN's least direct gap is forbidden or nearly so: its Kane energy 2|p|²/m is under 0.01 eV. The first transition at that point whose mean Kane energy is 1 eV or more lies 1.58 eV higher.", "The polarisations' onsets lie close together: their spread, from where one reaches 1 per μm to where all do, is 0.01 eV.", "Up to 9 eV, the mean ε₂, smoothed by 0.1 eV, has peaks of 12 at 2.9 eV and 7.7 at 7.2 eV.", "Light of 589 nm lies above the direct gap, so the index there is the real part of a complex one, which we haven't tested and which can change fast with the wavelength. The mean index rises by 0.4187 from 656 to 486 nm, for an Abbe number of 7.8, which doesn't count, since the crystal absorbs at or near those wavelengths.", "Sunlight (AM1.5G) offers 13.4 mA/cm² above the band gap of 2.05 eV, of which a film 500 nm thick on a mirror, with no reflection at its front, absorbs 12.6. With only the radiative loss of a perfect absorber with that gap, a film's efficiency would be 20.3%. That is as uncertain as the absorption near the edge.", "The shift exceeds the gap that it corrects, so the strength of the absorption near the edge is uncertain. Where that absorption is strong, the index is uncertain too, even at long wavelengths. In a magnet one shift for all transitions is crude, and those within an ion's own shell, which colour many such crystals, are missing. With Np, spin–orbit coupling could lower the edge by anything from almost nothing to about 1.2 eV, and no value from this spectrum is corrected for that. If p, d or f levels of Np form a band edge, spin–orbit coupling mixes them, which can brighten a weak or forbidden transition, though not one that parity forbids. r²SCAN misplaces the f levels of Ce and Np, so the transitions from or to them are unreliable.", "The remaining notes are on the crystal's structure and ground state.", "The ground state's band edges weren't searched for again with spin–orbit coupling, so its gap with that may be too wide."]}, "run_times": {"this_property": ["HSE06 single point with band energies, 2 runs (40 atoms, 12 k-points, bands at 5 k-points, spin-polarised): 13 to 17 min each on 32 vCPUs (Intel Xeon).", "PBEsol+U single point, 2 runs (40 atoms, 9 k-points, spin-polarised): 2.1 to 2.5 min each on 4 vCPUs (Intel Xeon).", "PBEsol+U search for the lowest filling of the orbitals (40 atoms, 9 k-points, spin-polarised, light settings): 5.6 min on 4 vCPUs (Intel Xeon).", "r²SCAN single point with independent-particle optics, 2 runs (40 atoms, 80 k-points, spin-polarised): 5.7 min (1 k-point for the optics, 215 empty bands) and 93 min (282 empty bands, k·p interpolation between the k-points) on 16 vCPUs (Intel Xeon).", "Together these used 43 vCPU-hours."]}}